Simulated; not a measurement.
{"formula": "Sr2Pd4Sn3Sb", "space_group": "P-4m2", "property": "plasma frequency and Fermi velocity", "method": {"name": "r²SCAN", "program": "The DFT code and BoltzTraP2 26.3.1", "known_error": "In our tests on 28 metals, its plasma frequencies missed the measured ones by 13% in the median and were mostly too high, most of all in the magnets Fe and FeSn, at 1.7 and 2.6 times the measured."}, "notes": ["BoltzTraP2 interpolated the bands from 228 irreducible k-points. The sums over the Fermi surface are at 300 K, without spin–orbit coupling. The plasma frequency is Drude's, unscreened. All electrons are taken to have one mean free path λ, which isn't calculated. Correlations that make electrons heavier are left out."], "structure": {"cell": {"a": 4.709, "c": 10.573}, "sites": [["Sr", "2g", 0, 0.5, 0.2464], ["Pd", "1a", 0, 0, 0], ["Pd", "1b", 0.5, 0.5, 0], ["Pd", "2g", 0, 0.5, 0.6291], ["Sn", "1c", 0.5, 0.5, 0.5], ["Sn", "2g", 0, 0.5, 0.8814], ["Sb", "1d", 0, 0, 0.5]], "relaxed_in": "r²SCAN", "starting_structure": "a calculated one from the Alexandria database"}, "values": {"plasma_frequency_eV": 4.47, "rms_fermi_velocity_1e5_m_per_s": 6.42, "resistivity_times_mean_free_path_1e-16_ohm_m2": 16.5, "lowest_plasma_frequency_eV": 2.59, "highest_plasma_frequency_eV": 5.15, "resistivity_times_mean_free_path_along_best_axis_1e-16_ohm_m2": 12.2, "resistivity_times_mean_free_path_along_worst_axis_1e-16_ohm_m2": 54.4}, "ground_state": {"method": "r²SCAN", "program": "dft", "energy_above_hull_meV_per_atom": 25, "magnetic_order": "none"}, "notes_on_the_results": {"notes": ["The plasma frequency is 5.15 eV in the ab plane and 2.59 along c, with a root mean square of 4.47. On their own k-mesh, these sums have 0.43 states per eV and atom at the Fermi level.", "The resistivity times λ is 12.2 × 10⁻¹⁶ Ω m² in the ab plane and 54.4 along c, with a harmonic mean of 16.5."]}, "run_times": {"this_property": ["r²SCAN single point with band energies (10 atoms, 196 k-points, bands at 40 k-points): 25 s on 4 vCPUs (AMD EPYC).", "r²SCAN single point with band energies, 4 runs (10 atoms, 196 k-points): from 18 s (bands at 105 k-points) to 42 s (bands at 320 k-points) on 16 vCPUs (AMD EPYC), summing to 1.9 min.", "BoltzTraP2, band interpolation and Boltzmann transport, 3 runs (10 atoms, 7 bands): from 6 s (40 irreducible k-points) to 7 s (228 irreducible k-points) on 4 vCPUs (AMD EPYC), summing to 19 s.", "Together these used 34 vCPU-minutes."]}}